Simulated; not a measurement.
{"formula": "LaIrCuGa2", "space_group": "P4/nmm", "property": "Mössbauer parameters", "of": {"nucleus": "193Ir"}, "method": {"name": "r²SCAN", "program": "dft", "known_error": "These runs use's own PAW data, which differ from the ground state's."}, "notes": ["Spin–orbit coupling is left out, which can move the gradients at and beside Ir. In our tests it moved some heavy elements' by next to nothing, and Bi's in Bi₂Se₃ by over half."], "values": {"sites": {"Ir": {"isomer_shift_mm_per_s": -0.06, "quadrupole_splitting_mm_per_s": 3.4, "Vzz_1e21_V_per_m2": 22.0, "asymmetry": 0, "Vzz_axis": "along c"}}}, "structure": {"origin_choice": 2, "cell": {"a": 4.288, "c": 10.083}, "sites": [["La", "2c", 0.25, 0.25, 0.2438], ["Ir", "2a", 0.75, 0.25, 0], ["Cu", "2c", 0.25, 0.25, 0.6269], ["Ga", "2b", 0.75, 0.25, 0.5], ["Ga", "2c", 0.25, 0.25, 0.8736]], "relaxed_in": "r²SCAN", "starting_structure": "a calculated one from the Open Quantum Materials Database"}, "ground_state": {"method": "r²SCAN", "program": "dft", "energy_above_hull_meV_per_atom": 13, "magnetic_order": "none"}, "notes_on_the_results": {"notes": ["The parameters are for atoms at rest. Velocities are for the γ ray of 73 keV. The splitting has the sign of eQVzz, for the ground level's tabulated quadrupole moment Q of +751 mb (Stone, IAEA, INDC(NDS)-0833, 2021).", "By Löwdin's projections in the DFT code, Ir's d orbitals hold 8.07 electrons, and dxy + dx²−y² − (dxz + dyz)/2 − dz² is −0.16, with z along the axis of Vzz. These counts move charge from anions to cations, so they compare only between sites with like neighbours, and to about 0.03 electron. A positive imbalance makes Vzz more positive, but uneven p orbitals, which aren't counted, often outweigh it.", "The isomer shift is against Ir metal, from the density at the nucleus by a straight line that is fitted to the measured shifts of 7 sites. So few sites make the known error itself unsure, and five of them are complex ions, which we calculated in salts of our own choice."]}, "run_times": {"this_property": ["r²SCAN single point with electric field gradients (10 atoms, 2,250 k-points): 2.0 min on 4 vCPUs (Intel Xeon).", "r²SCAN single point with electric field gradients on a coarser k-mesh as a check (10 atoms, 968 k-points): 22 s on 4 vCPUs (Intel Xeon).", "r²SCAN single point (10 atoms, 486 k-points): 35 s on 4 vCPUs (AMD EPYC).", "Together these used 12 vCPU-minutes."]}}